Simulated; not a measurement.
{"material": "rutile TiO₂ with 1 Nd for Ti and 1 Ta for Ti in 16 formula units, in the lowest arrangement found, stress-free", "wanted": "its energy against competing phases", "series": ["rutile TiO₂ with 1 M for Ti and 1 Ta for Ti in 16 formula units, in the lowest arrangement found, stress-free: M changes", "rutile TiO₂ with n times 1 Nd for Ti and 1 Ta for Ti, in the lowest arrangement found, stress-free: the share changes", "rutile TiO₂ with 1 Nd for Ti in 16 formula units, made neutral, in the lowest arrangement found, stress-free: what makes it neutral changes", "rutile TiO₂ with 1 Nd for Ti and 1 M for Ti in 16 formula units, in the lowest arrangement found, stress-free: M changes"], "method": "Plane-wave PAW DFT in VASP 6.6.1 (a patched build, r10), at 0 K and without spin, in a neutral periodic cell, Ti₁₄NdTaO₃₂. It has a cutoff of 600 eV, mostly the GW potentials, a correction for Pulay stress, and 8 k-points, moved a quarter of a step off Γ. The 4f shell of Nd is held in the core. The learned potential PET-MAD relaxed all 6 distinct arrangements of the added and missing atoms. It then searched for distortions from 190 shaken starts, and PBEsol relaxed its lowest 6 minima and went on from the lowest. The arrangements had two searches, of which the second and longer favoured symmetric ones, and replaced the first only if PBEsol put it 3 meV per formula unit lower. Each functional relaxed the atoms and the lattice itself, and went on downhill wherever a vibration at Γ was unstable, alone or with a strain, whose stiffness was taken from the learned potential. So only distortions with this cell's period were tried. Each other phase has its own search and relaxations, in a cell and on a k-mesh of its own. The α-PbO₂-type cell had no test of its vibrations in DFT. HSE06's energies are for the r²SCAN+rVV10 structures, as PBEsol's on a fine k-mesh plus the hybrid's change from it on a coarse one.", "definitions": "A formula unit is that of the undoped host, TiO₂, with its share of any added or missing atoms. Energies have no zero-point or thermal part, and no surfaces. A cell's framework is the bonds of the cations on Ti's sites, up to 1.3 times each one's mean length. The cell counts as its phase while it keeps most of the ideal framework's bonds, gains few others, and keeps roughly its shape, so it may be tilted, distorted, or rebuilt around a dopant. Coordinations are Hoppe's effective ones.", "known_errors": ["Against measurements, where the first method is judged by marks that were set beforehand.", "The enthalpy from undoped rutile to anatase, brookite and α-PbO₂-type TiO₂, in r²SCAN+rVV10, PBEsol, the LDA and HSE06: 3 changes are off by 169%, 287%, 240% and 305% of their mean size (mark 50%); the sign is right in 0, 0, 0 and 0 of 3 (mark 100%). That misses.", "Every method here puts undoped anatase, brookite and α-PbO₂-type TiO₂ below rutile, though all three are measured to lie above it.", "In four cases, finer k-meshes moved these energies by up to 1.5 meV per formula unit (6% of that difference), and HSE06's by up to 4 meV (1% of that one).", "A doped cell is one arrangement, and not an average over them. So the arrangement, and the cell's shape, can decide the sign of a change, and of a trend with the share.", "The learned potential slightly favours polar forms. Of the first 135 cells that were searched again from another seed, two ended lower, by 1 and 4 meV per formula unit. "], "the anatase phase's energy over the rutile one's, in meV per formula unit": {"r²SCAN+rVV10": 8.2, "PBEsol": -53.1, "LDA": -20.3, "HSE06": -90.2, "methods_agree_on_the_sign": "no"}, "the α-PbO₂-type phase's energy over the rutile one's, in meV per formula unit": {"r²SCAN+rVV10": -67.8, "PBEsol": -58.8, "LDA": -72.7, "HSE06": -44.5, "methods_agree_on_the_sign": "yes"}, "changes": {"from": "rutile TiO₂, stress-free", "the anatase phase's energy over the rutile one's, in meV per formula unit": {"r²SCAN+rVV10": 12.5, "PBEsol": 9.7, "LDA": 14.3, "HSE06": 1.1, "methods_agree_on_the_sign": "too close to tell"}, "the α-PbO₂-type phase's energy over the rutile one's, in meV per formula unit": {"r²SCAN+rVV10": -41.2, "PBEsol": -36.4, "LDA": -44.2, "HSE06": -38.3, "methods_agree_on_the_sign": "yes"}}, "each_phase_in_r²SCAN+rVV10": {"rutile": {"space_group": "Cm", "a_b_c_A": [4.627, 4.627, 3.014], "volume_per_formula_unit_A3": 32.26, "mean_bond_A_and_coordination": {"Ti": [1.955, 5.8], "Nd": [2.283, 6.1], "Ta": [1.981, 5.9]}, "framework's_bonds": {"ideal": 96, "lost": 0, "new": 2}, "largest_shift_from_an_ideal_site_A": 0.5, "HSE06_gap_eV": 3.41}, "anatase": {"space_group": "P1", "a_b_c_A": [3.782, 3.808, 9.921], "volume_per_formula_unit_A3": 35.71, "mean_bond_A_and_coordination": {"Ti": [1.941, 5.7], "Nd": [2.274, 5.8], "Ta": [1.979, 5.9]}, "framework's_bonds": {"ideal": 96, "lost": 1, "new": 0}, "largest_shift_from_an_ideal_site_A": 0.72, "HSE06_gap_eV": 3.65}, "α-PbO₂-type": {"space_group": "P1", "a_b_c_A": [4.613, 5.508, 4.949], "volume_per_formula_unit_A3": 31.42, "mean_bond_A_and_coordination": {"Ti": [1.939, 5.4], "Ta": [2.018, 6.0], "Nd": [2.319, 6.4]}, "framework's_bonds": {"ideal": 96, "lost": 0, "new": 3}, "largest_shift_from_an_ideal_site_A": 0.73, "HSE06_gap_eV": 4.32}}, "notes_on_the_results": {"doubts": ["The rutile cell is partly rebuilt, since its framework has 2 bonds that the ideal phase lacks.", "The α-PbO₂-type cell is partly rebuilt, since its framework has 3 bonds that the ideal phase lacks."]}, "run_times": ["a search with the learned potential PET-MAD, 3 runs (48 atoms): 254 to 364 s each on 16 vCPUs (AMD EPYC).", "a search with the learned potential PET-MAD, 3 runs (48 atoms): 233 to 356 s each on 32 vCPUs (AMD EPYC, Intel Xeon).", "PBEsol relaxation in VASP, 28 runs (48 atoms): 218 to 1,268 s each on 32 vCPUs (AMD EPYC, Intel Xeon).", "PBEsol forces on displaced atoms in VASP, 25 runs (48 atoms): 1,166 to 3,459 s each on 32 vCPUs (AMD EPYC, Intel Xeon).", "r²SCAN+rVV10 relaxation in VASP, 5 runs (48 atoms): 654 to 1,877 s each on 32 vCPUs (AMD EPYC, Intel Xeon).", "PBEsol permittivity and Born charges by perturbation theory in VASP, 3 runs (48 atoms): 1,778 to 3,059 s each on 32 vCPUs (AMD EPYC).", "r²SCAN+rVV10 forces on displaced atoms in VASP, 17 runs (48 atoms): 802 to 2,540 s each on 32 vCPUs (AMD EPYC, Intel Xeon).", "r²SCAN+rVV10 relaxation under constant forces in VASP, 9 runs (48 atoms): 1,446 to 3,037 s each on 32 vCPUs (AMD EPYC, Intel Xeon).", "r²SCAN+rVV10 levels on a fine mesh in VASP (48 atoms): 1,276 s on 32 vCPUs (Intel Xeon).", "PBEsol relaxation under constant forces in VASP, 4 runs (48 atoms): 932 to 1,285 s each on 32 vCPUs (AMD EPYC, Intel Xeon).", "PBEsol levels on a fine mesh in VASP, 4 runs (48 atoms): 752 to 1,215 s each on 32 vCPUs (AMD EPYC).", "LDA relaxation in VASP, 4 runs (48 atoms): 357 to 1,226 s each on 32 vCPUs (AMD EPYC, Intel Xeon).", "LDA forces on displaced atoms in VASP, 7 runs (48 atoms): 291 to 2,167 s each on 32 vCPUs (AMD EPYC, Intel Xeon).", "LDA permittivity and Born charges by perturbation theory in VASP (48 atoms): 3,355 s on 32 vCPUs (Intel Xeon).", "LDA relaxation under constant forces in VASP, 3 runs (48 atoms): 507 to 1,358 s each on 32 vCPUs (AMD EPYC, Intel Xeon).", "LDA levels on a fine mesh in VASP (48 atoms): 1,216 s on 32 vCPUs (AMD EPYC).", "HSE06 single point in VASP, 3 runs (48 atoms): 3,786 to 4,521 s each on 32 vCPUs (AMD EPYC).", "dielectric-dependent hybrid single point in VASP (48 atoms): 2,152 s on 32 vCPUs (AMD EPYC)."]}